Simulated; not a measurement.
{"formula": "Tl2S", "space_group": "R3", "property": "relaxed structure and ground state", "method": {"name": "r²SCAN-L", "program": "VASP 6.6.1", "in_general": "The crystal is relaxed with density functional theory in VASP, a plane-wave PAW code, using r²SCAN-L, a meta-GGA functional that takes the density's Laplacian in place of the orbitals' kinetic energy, with spin. DFT starts from a learned potential's guess (PET-MAD or PET-OMat) where that lies near the starting structure, and from the starting structure too where the guess goes far. A few collinear magnetic orders are tried wherever a moment survives, and the relaxation keeps the starting symmetry unless such an order lowers it. All this is at 0 K, for perfectly ordered crystals, without zero-point energy, spin–orbit coupling, a Hubbard U or long-range dispersion forces. VASP gives the energies, forces and stresses, and our own optimiser moves the atoms and the cell, with the stress corrected for the finite cutoff. With moments it converges badly in VASP at these settings. In our tests on 16 small magnets a tenth of its runs failed, and only four crystals had a result after four or more hours on 16 CPUs. Four elements that it doesn't take here converged in it to energies that seem too low by over 0.1 eV per atom, and a compound could do the same.", "caveats": ["Spin–orbit coupling, which is left out, may narrow this gap. In our tests on 202 insulators with thallium, pooled over methods from PBE and r²SCAN to hybrids and G₀W₀, it took 0.15 eV off the gap in the median, and up to 1.0.", "In our tests this functional took one or more elements, which it isn't run on, to energies that seem too low by over 0.1 eV per atom. A compound could do the same."]}, "values": {"volume_Å3_per_atom": 31.57, "density_g_per_cm3": 7.73, "formation_energy_eV_per_atom": -0.457, "band_gap_eV": 1.03, "least_direct_gap_eV": 1.3, "magnetic_order": "none"}, "structure": {"cell": {"a": 12.428, "c": 19.12}, "sites": [["Tl", "9b", 0.0844, 0.8726, 0], ["Tl", "9b", 0.1002, 0.5681, 0.9888], ["Tl", "9b", 0.1026, 0.5706, 0.3227], ["Tl", "9b", 0.199, 0.4334, 0.8409], ["Tl", "9b", 0.2145, 0.0865, 0.831], ["Tl", "9b", 0.2118, 0.0858, 0.4962], ["S", "3a", 0, 0, 0.0985], ["S", "3a", 0, 0, 0.3978], ["S", "3a", 0, 0, 0.7348], ["S", "9b", 0.0015, 0.6645, 0.1034], ["S", "9b", 0.0027, 0.3369, 0.7264]], "relaxed_in": "r²SCAN-L", "starting_structure": "a measured one from the Crystallography Open Database", "before_relaxation": {"space_group": "R3", "cell": {"a": 12.15, "c": 18.19}, "sites": [["Tl", "9b", 0.0773, 0.8743, 0], ["Tl", "9b", 0.0935, 0.562, 0.9812], ["Tl", "9b", 0.0948, 0.5679, 0.3122], ["Tl", "9b", 0.1986, 0.426, 0.8494], ["Tl", "9b", 0.2045, 0.0791, 0.8298], ["Tl", "9b", 0.2066, 0.0821, 0.496], ["S", "3a", 0, 0, 0.1146], ["S", "3a", 0, 0, 0.3859], ["S", "3a", 0, 0, 0.7187], ["S", "9b", 0.0025, 0.663, 0.105], ["S", "9b", 0.0099, 0.3425, 0.7248]]}}, "measured": ["Measured at an unlisted temperature: a = 12.150 Å and c = 18.190 Å (Giester et al., Journal of Solid State Chemistry, 2002; COD 9012277). The relaxed volume is 10.0% larger. In the measured cell, the relaxed fractional coordinates put the farthest atom 0.32 Å from its measured place. One Tl atom's 2 nearest Tl in the measured crystal lie at a mean of 3.49 Å, and in the relaxed one the same atoms lie at a mean of 3.79 Å. Either the calculation or the measurement may be at fault, since published coordinates are often much less sure than the cell."], "notes_on_the_results": {"notes": ["Relaxed Tl₂S: space group R3, 27 atoms in the primitive cell, 31.57 Å³ per atom, 7.73 g/cm³", "Neighbours: Tl1 and Tl5 have 3 S at 2.88 to 3.02 Å and 1 Tl at 3.68 to 3.69 Å [TlS₃, with angles of 89, 91 and 92°]. Tl2 and Tl4 have 3 S at 2.90 to 3.04 Å and 5 Tl at 3.68 to 3.90 Å. Tl3 has 3 S (1 at 2.90, 1 at 2.91 and 1 at 3.07 Å) and 2 Tl at 3.69 Å [TlS₃, with angles of 89, 91 and 92°]. Tl6 has 3 S (1 at 2.88, 1 at 2.97 and 1 at 2.98 Å) [TlS₃ trigonal pyramid]. S1, S2, S3 and S5 have 6 Tl at 2.88 to 3.04 Å [STl₆ octahedron, angles 75 to 106°]. S4 has 6 Tl at 2.88 to 3.07 Å [STl₆ octahedron, angles 74 to 106°].", "The strongest bonds, judged by their lengths, form layers, and the shortest contact between those is Tl–Tl at 3.78 Å.", "DFT ends in this structure both from the starting structure and from a learned potential's guess.", "Formation energy: −0.457 eV per atom, from hcp Tl (space group P6_3/mmc) and orthorhombic S₈ (space group Fddd).", "Magnetism: no moments survive from a start with parallel spins.", "Band gap (r²SCAN-L): 1.03 eV, indirect, from Γ to the zone-boundary point k = (0, 0.5, 1). The least direct gap is 1.30 eV, at a point near k = (0.04, 0.26, 0.44). Spin–orbit coupling, which is left out, may narrow this gap. In our tests on 202 insulators with thallium, pooled over methods from PBE and r²SCAN to hybrids and G₀W₀, it took 0.15 eV off the gap in the median, and up to 1.0. Here k is in the reciprocal axes of the conventional cell."]}, "run_times": {"this_calculation": ["The learned potential PET-MAD, first guess at the structure, which DFT may not use (27 atoms): 13 s on 4 vCPUs (AMD EPYC).", "VASP, r²SCAN-L single point, 2 runs (27 atoms, 9 k-points, spin-polarised, light settings): 6.9 to 9.0 min each on 16 vCPUs (AMD EPYC).", "The learned potential PET-OMat, finite-difference Hessian to precondition DFT's relaxation, 5 runs (27 atoms): 11 to 19 s each on 4 vCPUs (AMD EPYC), summing to 75 s.", "VASP, r²SCAN-L relaxation, 4 runs (27 atoms): from 15 min (4 k-points, 3 steps) to 2.0 h (9 k-points, 13 steps) on 16 vCPUs (Intel Xeon), summing to 3.5 h.", "VASP, r²SCAN-L relaxation (27 atoms, 3×3×3 k-mesh, 3 steps): 23 min on 32 vCPUs (Intel Xeon).", "VASP, r²SCAN-L single point with band energies (27 atoms, 3×3×3 k-mesh, bands at 128 k-points): 66 min on 16 vCPUs (AMD EPYC).", "Together these used 90 vCPU-hours."]}}